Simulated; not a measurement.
{"formula": "Rh6Ga5Al", "space_group": "Immm", "property": "electric field gradients and quadrupole couplings", "method": {"name": "r²SCAN", "program": "dft", "known_error": "In our tests on 74 crystals, 83 quadrupole couplings of various elements lay typically 10% from the measured ones, and within 25% four times in five, though small ones can be far off."}, "notes": ["The gradients are for atoms at rest. Vzz is the tensor's principal value of largest size. A coupling is the size of eQVzz/h, for the isotope's tabulated quadrupole moment Q (Stone, IAEA, INDC(NDS)-0833, 2021). A site's number counts its element's sites in the structure's order."], "caution": "Some of these results are doubtful; see the notes after them.", "structure": {"cell": {"a": 4.241, "b": 5.988, "c": 12.728}, "sites": [["Rh", "4g", 0, 0.2499, 0], ["Rh", "8l", 0, 0.25, 0.3335], ["Ga", "2b", 0, 0.5, 0.5], ["Ga", "4i", 0, 0, 0.1671], ["Ga", "4j", 0.5, 0, 0.3353], ["Al", "2c", 0.5, 0.5, 0]], "relaxed_in": "r²SCAN", "starting_structure": "a calculated one from the Alexandria database"}, "values": {"sites": {"Rh1": {"Vzz_1e21_V_per_m2": null}, "Rh2": {"Vzz_1e21_V_per_m2": null}, "Ga1": {"Vzz_1e21_V_per_m2": -0.89, "asymmetry": 0.47, "isotope": "69Ga", "quadrupole_coupling_size_MHz": 3.66, "highest_NQR_line_MHz": 1.9}, "Ga2": {"Vzz_1e21_V_per_m2": null}, "Ga3": {"Vzz_1e21_V_per_m2": 0.47, "asymmetry": 0.68, "isotope": "69Ga", "quadrupole_coupling_size_MHz": 1.94, "highest_NQR_line_MHz": 1.04}, "Al": {"Vzz_1e21_V_per_m2": 0.01}}}, "ground_state": {"method": "r²SCAN", "program": "dft", "energy_above_hull_meV_per_atom": 1, "magnetic_order": "none"}, "notes_on_the_results": {"notes": ["In 10²¹ V/m², Vzz comes out as +0.17 (asymmetry 0.78) at Rh1, −0.17 (asymmetry 0.03) at Rh2 and +0.04 (asymmetry 0.54) at Ga2. That isn't given as a value, since it changes much with the k-points.", "At Al, a coarser mesh of k-points changes the gradient by 246%.", "By Löwdin's projections, Al's p orbital along the axis of Vzz holds 0.70 electrons, and the two across it 0.70 each on average. These counts move charge from anions to cations, so they compare only between sites with like neighbours, and to about 0.03 electron. In our tests an imbalance of under 0.2 electron followed the gradient poorly.", "At Ga1 and Ga3, a coarser mesh of k-points may change the gradient by up to a quarter, or by 0.04 × 10²¹ V/m² where it is small.", "At Al the asymmetry comes out as 0.15, with Vzz along a, and 27Al's coupling and highest NQR line as 0.025 and 0.008 MHz. Only Vzz is given as a value, and it shows only that the gradient is near zero, since in a metal so small a one may be mostly the k-mesh's noise."]}, "run_times": {"this_property": ["r²SCAN single point with electric field gradients (12 atoms, 1,125 k-points): 16 s on 16 vCPUs (AMD EPYC).", "r²SCAN single point with electric field gradients (12 atoms, 540 k-points): 29 s on 4 vCPUs (AMD EPYC).", "r²SCAN single point (12 atoms, 540 k-points): 46 s on 4 vCPUs (AMD EPYC).", "Together these used 9.3 vCPU-minutes."]}}